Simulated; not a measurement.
{"formula": "K2Y2ZrSe6", "space_group": "C2/m", "property": "electric field gradients and quadrupole couplings", "method": {"name": "r²SCAN+rVV10", "program": "dft", "known_error": "In our tests on 74 crystals, 83 quadrupole couplings of various elements lay typically 10% from the measured ones, and within 25% four times in five, though small ones can be far off."}, "notes": ["The gradients are for atoms at rest. Vzz is the tensor's principal value of largest size. A coupling is the size of eQVzz/h, for the isotope's tabulated quadrupole moment Q (Stone, IAEA, INDC(NDS)-0833, 2021). A site's number counts its element's sites in the structure's order.", "The remaining notes are on the crystal's structure and ground state.", "The gap in r²SCAN+rVV10 is typically 20 to 30% too narrow, by our tests."], "caution": "Some of these results are doubtful; see the notes after them.", "values": {"sites": {"K": {"Vzz_1e21_V_per_m2": -1.43, "asymmetry": 0.13, "Vzz_axis": "at 47° to its shortest bond (to Se)", "isotope": "39K", "quadrupole_coupling_size_MHz": 2.08, "highest_NQR_line_MHz": 1.04}, "Y": {"Vzz_1e21_V_per_m2": 0.85, "asymmetry": 0.26}, "Zr": {"Vzz_1e21_V_per_m2": 0.75, "asymmetry": 0.98, "isotope": "91Zr", "quadrupole_coupling_size_MHz": 3.19, "highest_NQR_line_MHz": 0.848}, "Se1": {"Vzz_1e21_V_per_m2": 2.59, "asymmetry": 0.02}, "Se2": {"Vzz_1e21_V_per_m2": 3.01, "asymmetry": 0.13}}}, "structure": {"cell": {"a": 7.032, "b": 12.095, "c": 8.05, "beta": 107.37}, "sites": [["K", "4g", 0, 0.1706, 0], ["Y", "4h", 0, 0.3331, 0.5], ["Zr", "2c", 0, 0, 0.5], ["Se", "4i", 0.2487, 0, 0.2982], ["Se", "8j", 0.2296, 0.1586, 0.7033]], "relaxed_in": "r²SCAN+rVV10", "starting_structure": "a calculated one from the Alexandria database"}, "ground_state": {"method": "r²SCAN+rVV10", "program": "dft", "energy_above_hull_meV_per_atom": 12, "magnetic_order": "none"}, "notes_on_the_results": {"notes": ["Where the asymmetry is near 1, Vzz's sign and axis say little."]}, "run_times": {"this_property": ["r²SCAN+rVV10 single point with electric field gradients (11 atoms, 108 k-points): 15 s on 16 vCPUs (Intel Xeon)."]}}